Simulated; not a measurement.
{"formula": "PbO", "space_group": "P4/nmm", "property": "relaxed structure and formation energy", "method": {"name": "r²SCAN+rVV10", "program": "dft", "known_error": "On layered crystals in our tests, it missed measured formation enthalpies by 0.08 eV per atom and volumes by 1.9% on average. Its competing phases and elements may have used one too. Put on one zero, their energies agreed within 0.13 meV per atom in nine of ten, but about one magnetic run in fifty ended in another state."}, "notes": ["A learned potential took the relaxation's first steps, and DFT finished it. No distortion of lower symmetry was looked for, except any that an order of spins or orbitals brings, so the crystal may be unstable against one.", "The values with spin–orbit coupling rest on a further run, with no atom moved. All the others leave it out. In our tests on four compounds of Pb, formation energies lay 0.12 eV per atom below measured enthalpies on average without the coupling, and 0.03 below with it.", "The hull is built from a list of measured and predicted phases of these elements, in the same method. Most of those were relaxed by a learned potential and then loosely by DFT, which in a few left the potential's cell as it was.", "Without spin–orbit coupling, which lowers free atoms of Tl, Pb, Bi and Po, the cohesive energy is too high.", "The formation energy is relative to fcc Pb and O₂ molecules.", "The gap in r²SCAN+rVV10 is typically 20 to 30% too narrow, by our tests."], "values": {"formation_energy_eV_per_atom": -1.272, "energy_above_hull_meV_per_atom": 0, "cohesive_energy_eV_per_atom": 4.25, "band_gap_eV": 1.49, "gap_is_direct": false, "least_direct_gap_eV": 2.67, "density_g_per_cm3": 9.34, "volume_Å3_per_atom": 19.83, "magnetic_order": "none", "formation_energy_with_spin_orbit_eV_per_atom": -1.156, "band_gap_with_spin_orbit_eV": 1.44, "least_direct_gap_with_spin_orbit_eV": 2.55, "dimensions_of_bonding": 2, "is_polar": false, "nearest_neighbours_Å": {"Pb–O": 2.32}, "neighbours": {"Pb": "4 O at 2.32 Å [PbO₄, all to one side, with angles of 75 and 118°]", "O": "4 Pb at 2.32 Å"}, "shortest_distances_of_other_pairs_Å": {"Pb–Pb": 3.68}, "lowest_mixture_of_other_formulas": [{"formula": "Pb5O6", "space_group": "P2_1/c", "share_of_atoms": 0.917, "formation_energy_eV_per_atom": -1.172, "structure_is_by_analogy": true}, {"formula": "Pb", "share_of_atoms": 0.083}], "energy_above_that_mixture_meV_per_atom": -197}, "measured": ["Measured at 295 K: a = 3.974 Å and c = 5.022 Å (Boher et al., Journal of Solid State Chemistry, 1985; COD 9012701). The relaxed volume is 0.1% larger. In the measured cell, the relaxed fractional coordinates put every atom within 0.01 Å of its measured place.", "The measured enthalpy of formation is −1.137 eV per atom, at room temperature, taken here to be of the form with space group P4/nmm (quoted by Friedrich et al., arXiv:1811.08952, 2018).", "The measured band gap is 1.94 eV, an indirect gap, at 300 K, by optical absorption, on a single crystal, taken here to be of the form with space group P4/nmm (quoted by Neuberger, Report AD814147, 1967).", "The measured least direct gap is 2.84 eV, at 300 K, by optical absorption, on a single crystal (quoted by Neuberger, Report AD814147, 1967).", "The measured bulk modulus is 23.1 GPa (quoted by Canepa et al., arXiv:1204.2842, 2012).", "The measured heat capacity is 22.9 J/(K·mol of atoms), at 298.15 K (quoted by the CRC Handbook of Chemistry and Physics, 2000).", "The measured standard entropy is 33.25 J/(K·mol of atoms), at 298.15 K (quoted by the CRC Handbook of Chemistry and Physics, 2000).", "The measured refractive index is 2.535, for light of 671 nm polarised along c (quoted by Fleischer et al., U.S. Geological Survey Bulletin 1627, 1984).", "The measured refractive index is 2.665, for light of 671 nm polarised in the basal plane (quoted by Fleischer et al., U.S. Geological Survey Bulletin 1627, 1984).", "The measured span of the chemical-shift tensor of its Pb atoms is 3114 ppm, by solid-state NMR (quoted by Alkan and Dybowski, 2015).", "A measured enthalpy of formation is usually for about 298 K, and from the elements in their standard states. It includes zero-point motion and the heat that the compound and its elements take up from 0 K, which a calculated formation energy leaves out.", "A measured gap includes the effects of vibrations and of spin–orbit coupling, which usually narrow it, and an optical one is lower again by the exciton's binding. Where the gap is indirect, a value that isn't said to be direct or indirect may be the lowest direct gap.", "Measured: band gap 1.9 eV (litharge (α, tetragonal)).", "Measured: band gap 1.9 eV (tetragonal, indirect).", "Measured: cohesive energy 3.4214 eV per atom (red, 0 K).", "Measured: density 9.14 g/cm³ (litharge, tetragonal, specific gravity).", "Measured: density 9.334 g/cm³ (litharge, tetragonal, X-ray).", "Measured: density 9.355 g/cm³ (tetragonal).", "Measured: formation enthalpy -219 kJ/mol (litharge, 298 K).", "Measured: formation enthalpy -219.1 kJ/mol (red tetragonal).", "Measured: formation enthalpy -217.3 kJ/mol (litharge, 298 K).", "Measured: volume 19.64 Å³/atom (diffraction).", "Measured: volume 19.65 Å³/atom (30 K, diffraction).", "Measured: volume 19.83 Å³/atom (295 K, diffraction)."], "structure": {"origin_choice": 2, "cell": {"a": 3.979, "c": 5.012}, "sites": [["Pb", "2c", 0.25, 0.25, 0.2363], ["O", "2a", 0.75, 0.25, 0]], "relaxed_in": "r²SCAN+rVV10", "before_relaxation": {"source": "a measured one from the Crystallography Open Database", "space_group": "P4/nmm", "origin_choice": 2, "cell": {"a": 3.974, "c": 5.022}, "sites": [["Pb", "2c", 0.25, 0.25, 0.2356], ["O", "2a", 0.75, 0.25, 0]]}}, "notes_on_the_results": {"notes": ["Through its 4 O, Pb shares edges with 4 Pb, and corners with 4 Pb (Pb–O–Pb 118°).", "The strongest bonds, judged by their lengths, form layers, and the shortest contact between those is Pb–Pb at 3.86 Å.", "Another structure of this formula, a measured one (COD 9007710) in space group Pbcm, lies 5 meV per atom above the crystal, which counts as a tie, and its volume is about 3% smaller.", "The relaxed crystal is itself among the listed phases, one from the Materials Project, and the Materials Project or the COD lists a sample in its space group.", "No moments survive from a start with parallel spins.", "The band gap is indirect, from Γ to M. The least direct gap lies at M."]}, "run_times": {"relaxation_and_ground_state": ["r²SCAN+rVV10 single point, 2 runs (4 atoms): 2 s (72 k-points) and 3 s (96 k-points, spin-polarised) on 4 vCPUs (AMD EPYC).", "r²SCAN+rVV10 relaxation, 3 runs (4 atoms): from 3 s (108 k-points, 4 steps) to 4 s (490 k-points, 2 steps) on 4 vCPUs (AMD EPYC), summing to 11 s.", "r²SCAN+rVV10 single point with band energies, 2 runs (4 atoms, 108 k-points): 3 s (bands at 13 k-points) and 5 s (bands at 89 k-points) on 4 vCPUs (AMD EPYC).", "r²SCAN+rVV10+SOC single point with band energies (4 atoms, 72 k-points, bands at 13 k-points): 3 s on 4 vCPUs (AMD EPYC).", "Together these used 1.8 vCPU-minutes."]}}